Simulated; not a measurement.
{"formula": "NaLaRu2O8", "space_group": "P1", "property": "magnetic ground state among collinear orders", "method": {"name": "r²SCAN", "program": "dft", "known_error": "On insulators without a U in our tests, it told rightly whether a magnet has a net moment or is an antiferromagnet in 124 of 135, missed measured ordered moments by 0.4 μB on average, and gave an order to 9 of 22 that really have none. Its competing phases and elements may have used any of our builds. Put on one zero, their energies agreed within 0.13 meV per atom in nine of ten, but about one magnetic run in fifty ended in another state."}, "notes": ["The moments are spins alone, and a site's is that within a sphere whose radius is about 0.4 of its atom's shortest bond. That holds only a third to three quarters of a 4d or 5d ion's spin.", "A label such as Ru1 counts that element's sites, in the structure's order."], "caution": "Some of these results are doubtful; see the notes after them.", "structure": {"cell": {"a": 5.103, "b": 5.423, "c": 6.794, "alpha": 111.37, "beta": 110.34, "gamma": 94}, "sites": [["Na", "1a", 0, 0, 0], ["La", "1a", 0.2381, 0.7355, 0.4747], ["Ru", "1a", 0.4701, 0.483, 0.9494], ["Ru", "1a", 0.7572, 0.2695, 0.5321], ["O", "1a", 0.1699, 0.5852, 0.7816], ["O", "1a", 0.3115, 0.4495, 0.1408], ["O", "1a", 0.4026, 0.0518, 0.3477], ["O", "1a", 0.5244, 0.1514, 0.8354], ["O", "1a", 0.6243, 0.5465, 0.6893], ["O", "1a", 0.7875, 0.7268, 0.1459], ["O", "1a", 0.8645, 0.3185, 0.3286], ["O", "1a", 0.9181, 0.0335, 0.6304]], "relaxed_in": "r²SCAN", "starting_structure": "a calculated one from the Alexandria database"}, "values": {"magnetic_order": "antiferromagnetic", "kind_of_order_is_decided_in_this_method": true, "net_moment_μB_per_formula_unit": 0.0, "site_moments_μB": {"Ru1": [0.77, -0.77], "Ru2": [0.78, -0.78], "O2": [0.22, -0.22], "O4": [0.14, -0.14], "O6": [0.15, -0.15], "O1": [0.09, -0.09], "O3": [0.22, -0.22], "O8": [0.14, -0.14], "O7": [0.15, -0.15], "O5": [0.07, -0.07]}, "list_of_orders_from_another_structure_or_filling": [{"order": "the ground state's order (spins opposed in 3/4 of the Ru–Ru pairs at 3.94 Å and half at 5.31 Å)", "energy_meV_per_magnetic_atom": -14.8}, {"order": "spins opposed in all of the Ru–Ru pairs at 3.94 Å and none at 5.31 Å", "energy_meV_per_magnetic_atom": -14.7}, {"order": "spins opposed in half of the Ru–Ru pairs at 3.94 Å and all at 5.31 Å", "energy_meV_per_magnetic_atom": -13.9}, {"order": "spins opposed in half of the Ru–Ru pairs at 3.94 Å and half at 5.31 Å", "energy_meV_per_magnetic_atom": -11.3}, {"order": "parallel spins", "energy_meV_per_magnetic_atom": 0}]}, "ground_state": {"method": "r²SCAN", "program": "dft", "energy_above_hull_meV_per_atom": 42}, "notes_on_the_results": {"notes": ["By their coarse meshes of k-points, the list's energies can be several meV off.", "The runs in the list of orders had another structure, spin state or filling of the orbitals than the ground state, so their energies don't measure the coupling of its spins.", "The crystal's relaxation began in space group I-4 with 12 atoms in the primitive cell, and didn't keep that symmetry.", "Spins are parallel out to 3.50 Å, and opposed in all of the Ru1–Ru2 pairs at 3.53 Å and in all at 4.33 Å. The spins form alternating (101) layers, 3.1 Å apart.", "This is the lowest state found from nine collinear starts. The list's distances and energies, per Ru, are from rougher runs with fewer k-points, on the structure to which parallel spins first relaxed. With the two compared states relaxed and with the full k-points, this state lies 20 meV per Ru below parallel spins. The list leaves out further states, from −8.7 up.", "Parallel spins gain 44 meV per Ru by a distortion that changes the crystal's symmetry, to which an opposed order led, and the comparison allows for that.", "Without a U, the gap in r²SCAN of a compound with moments on an open d shell can be several times too narrow.", "The ground state leaves out spin–orbit coupling, which is strong on Ru, and can change or remove the moments, and with them the order and any gap."]}}